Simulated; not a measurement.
{"formula": "CaGe2O5", "space_group": "Pbam", "property": "dielectric response", "method": {"name": "r²SCAN perturbation theory, at 0 K", "program": "dft", "known_error": "In our tests against measurements, in r²SCAN, electronic permittivities of main-group and closed-shell compounds were typically 4% too high (65 crystals), and static ones under 20 were 4% off (85, mostly measured at room temperature)."}, "notes": ["The indices and the reflectance, at normal incidence, hold well below the gap and above the vibrations, and the polarisability is by Clausius and Mossotti's relation. A single permittivity is a mean over directions, and the single index and the reflectance follow from the mean electronic permittivity. The principal indices are listed lowest first, and the birefringence is their spread.", "Tensors have x along a and y in the plane of a and b, and a Born tensor is that of the atom at its site's listed position, with a row for each direction of the field. An element's sites are numbered in the structure's order.", "The listed frequencies are harmonic, at Γ and transverse, with each degenerate set given once. Stability away from Γ wasn't calculated.", "The remaining notes are on the crystal's structure and ground state.", "The measured crystal that matches it was made under high pressure, and may be only metastable at normal pressure.", "The gap in r²SCAN is typically 20 to 30% too narrow, by our tests."], "structure": {"cell": {"a": 7.315, "b": 8.293, "c": 5.722}, "sites": [["Ca", "4g", 0.1352, 0.3337, 0], ["Ge", "4e", 0, 0, 0.2466], ["Ge", "4h", 0.1086, 0.6458, 0.5], ["O", "4f", 0, 0.5, 0.2918], ["O", "4g", 0.1573, 0.0552, 0], ["O", "4h", 0.1567, 0.072, 0.5], ["O", "8i", 0.1057, 0.7926, 0.2602]], "relaxed_in": "r²SCAN", "starting_structure": "a measured one from the Crystallography Open Database"}, "values": {"static_permittivity": 10.1, "electronic_permittivity": 3.65, "ionic_permittivity": 6.45, "refractive_index": 1.91, "principal_refractive_indices": [1.85, 1.926, 1.951], "birefringence": 0.1, "reflectance_below_the_gap": 0.098, "electronic_polarisability_Å3_per_formula_unit": 9.71, "static_permittivity_tensor": [[9.23, 0, 0], [0, 10.8, 0], [0, 0, 10.3]], "electronic_permittivity_tensor": [[3.42, 0, 0], [0, 3.81, 0], [0, 0, 3.71]], "born_charges_e": [{"site": "Ca", "mean": 2.44, "tensor": [[2.47, 0.22, 0], [-0.01, 2.41, 0], [0, 0, 2.46]]}, {"site": "Ge1", "mean": 3.97, "tensor": [[3.37, -0.09, 0], [-0.42, 4.11, 0], [0, 0, 4.44]]}, {"site": "Ge2", "mean": 3.74, "tensor": [[3.51, -0.05, 0], [0.12, 4.22, 0], [0, 0, 3.5]]}, {"site": "O1", "mean": -1.93, "tensor": [[-1.62, -0.35, 0], [-0.29, -2.15, 0], [0, 0, -2.01]]}, {"site": "O2", "mean": -2.01, "tensor": [[-1.74, -0.04, 0], [0.07, -1.95, 0], [0, 0, -2.34]]}, {"site": "O3", "mean": -2.18, "tensor": [[-2.82, -0.66, 0], [-0.51, -1.64, 0], [0, 0, -2.07]]}, {"site": "O4", "mean": -2.02, "tensor": [[-1.58, 0.25, -0.04], [0.26, -2.5, 0.45], [-0.04, 0.5, -1.99]]}], "infrared_active_frequencies_cm-1": [122, 131, 170, 193, 197, 226, 228, 247, 256, 263, 278, 286, 305, 332, 336, 374, 380, 413, 420, 447, 467, 487, 494, 526, 528, 533, 548, 581, 582, 605, 608, 653, 669, 691, 755, 764], "permittivity_that_each_adds": [0.02, 0.02, 0.01, 0.06, 0.0, 0.24, 0.02, 0.01, 0.08, 0.24, 0.84, 0.19, 0.02, 0.8, 0.0, 0.93, 0.01, 0.34, 0.04, 0.05, 0.81, 0.75, 0.02, 0.2, 0.09, 0.07, 0.12, 0.0, 0.01, 0.0, 0.2, 0.16, 0.03, 0.03, 0.01, 0.0], "other_optical_frequencies_cm-1": [133, 139, 150, 176, 185, 188, 190, 196, 197, 206, 225, 228, 249, 251, 253, 255, 255, 269, 276, 289, 307, 308, 310, 315, 344, 355, 381, 386, 411, 416, 429, 432, 432, 462, 468, 471, 493, 499, 500, 500, 501, 504, 538, 548, 561, 585, 648, 661, 692, 696, 702, 706, 728, 733, 769, 792, 793], "highest_polar_longitudinal_frequency_cm-1": 789}, "measured": ["Measured on CaGe2O5 (phase not stated): static permittivity 10.9 (ceramic, at 10 GHz)."], "ground_state": {"method": "r²SCAN", "program": "dft", "energy_above_hull_meV_per_atom": 0, "magnetic_order": "none"}, "notes_on_the_results": {"notes": ["Of the 6.45 that the ions add to the mean permittivity, 0.93 comes from the vibration at 374 cm⁻¹ (kinetic energy 72% O and 27% Ge), 0.84 from that at 278 cm⁻¹ (54% Ca, 25% O and 21% Ge) and 0.81 from that at 467 cm⁻¹ (82% O and 11% Ge). The lowest vibration that adds 0.1 or more is at 226 cm⁻¹ (43% Ca, 36% Ge and 20% O), and adds 0.24. The polar vibrations' mean frequency, weighted by what each adds and taken over inverse squares, is 357 cm⁻¹. That leaves out those under 197 cm⁻¹, which together add only 0.10.", "The lowest optical vibration's kinetic energy is 51% Ge, 33% O and 15% Ca, and the highest one's 93% O.", "The structure's symmetry forbids piezoelectricity."]}, "run_times": {"this_property": ["r²SCAN DFPT Γ-point phonons, permittivity and Born charges with their ground state (32 atoms, 24 k-points, 96-point k-mesh for the field's response in a reduced basis): 5.9 min on 16 vCPUs (AMD EPYC)."]}}